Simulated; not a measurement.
{"formula": "Li2NiP2S6", "space_group": "P312", "property": "band gap", "method": {"name": "HSE06, without phonons or spin–orbit coupling", "program": "dft", "known_error": "In our tests on 44 magnetic insulators of 3d metals, HSE06 missed the measured gap, mostly an edge of absorption, by 0.7 eV on average, and was usually too wide."}, "notes": ["Whether the gap is direct is judged in the zone of the magnetic cell, which is twice as large as the crystal's primitive cell and folds its bands.", "HSE06 can open a false gap in a magnetic chalcogenide, pnictide or intermetallic compound of V, Cr, Fe, Co or Ni that is really a metal, or make a real gap far too wide: in one of our tests three times the measured one.", "Excitations within a partly filled d shell can absorb light far below this gap.", "The remaining notes are on the crystal's structure and ground state.", "r²SCAN can choose the wrong magnetic order, or give one to a crystal that really has none."], "values": {"band_gap_eV": 2.81, "gap_type": "direct", "least_direct_gap_eV": 2.81}, "structure": {"cell": {"a": 5.959, "c": 6.72}, "sites": [["Li", "1a", 0, 0, 0], ["Li", "1d", "1/3", "2/3", 0.5], ["Ni", "1b", 0, 0, 0.5], ["P", "2i", "2/3", "1/3", 0.3359], ["S", "6l", 0.3269, 0.0089, 0.2671]], "relaxed_in": "r²SCAN", "starting_structure": "a calculated one from the Alexandria database"}, "ground_state": {"method": "r²SCAN", "program": "dft", "energy_above_hull_meV_per_atom": 7, "band_gap_eV": 1.57, "magnetic_order": "antiferromagnetic"}, "run_times": {"this_property": ["HSE06 single point with band energies (22 atoms, 32 k-points, bands at 3 k-points, spin-polarised): 2.5 min on 16 vCPUs (Intel Xeon)."]}}